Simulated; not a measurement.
{"formula": "Zr3Zn5", "space_group": "Cmmm", "property": "orbital make-up of the electronic states", "method": {"name": "r²SCAN, with Löwdin's projections of the states", "program": "our DFT code", "known_error": "In our tests on 61 crystals, our DFT code and VASP agreed within 0.05 eV on a centre and 1 point on a share nine times in ten, but another choice of orbitals often changes a share by 10 to 60% of itself, and typically moves a centre by 0.1 eV, or by 0.3 for an early metal's d and 0.7 for a metal's p."}, "notes": ["Our DFT code projects the states on free atoms' orbitals, made orthogonal by Löwdin's method, and our own script averages over energy, so counts and shares are approximate.", "A shell's centre is the mean energy of the middle 80% of its filled states, over all its element's atoms, and its marks are the means around their 10% and 90% points. Its count includes its share of the bonds, so a formally empty shell has one too.", "In our tests against measurement (in arXiv:1505.05245 and arXiv:2007.11150), r²SCAN put the d states of Zn and Cd 1.6 to 3.2 eV too high.", "Energies are from the Fermi level, and states are counted down to −17 eV. A shell may have gaps between its marks, so its centre is a mean and needn't be a level. Weight in a distant band can pull a mark far out, and the centre too.", "Densities of states are of both spins, and are converged to about 5%, except beside narrow peaks and in dips. Those at the Fermi level are averaged over about 0.1 eV, so beside a steep edge they take in its tail.", "The rest of the states lies in shells that aren't named, such as most elements' outer s, or in no orbital, as between the atoms. Most metals' empty p shells aren't projected on, so their neighbours' counts and shares take in part of that weight."], "structure": {"cell": {"a": 6.708, "b": 9.176, "c": 4.525}, "sites": [["Zr", "2a", 0, 0, 0], ["Zr", "4j", 0, 0.2735, 0.5], ["Zn", "2b", 0.5, 0, 0], ["Zn", "4e", 0.25, 0.25, 0], ["Zn", "4h", 0.2301, 0, 0.5]], "relaxed_in": "r²SCAN", "starting_structure": "a calculated one from the Alexandria database"}, "values": {"filled_shells": {"Zr 4d": {"electrons_per_atom": 3.7, "centre_eV": -1.9, "lower_mark_eV": -5.4, "upper_mark_eV": -0.4}, "Zn 3d": {"electrons_per_atom": 9.9, "centre_eV": -7.43, "lower_mark_eV": -7.7, "upper_mark_eV": -7.1}}, "states_at_the_fermi_level_per_eV_per_atom": 0.38, "mean_states_per_eV_per_atom_in_ranges_from_the_fermi_level": {"−1.5 to 0 eV": 0.61, "−0.3 to 0 eV": 0.45, "0 to 0.3 eV": 0.38, "0 to 1.5 eV": 0.52}, "shares_at_the_fermi_level_percent": {"Zr 4d": 76, "Zn 3d": 2, "the rest": 22}, "states_at_the_fermi_level_per_eV_per_atom_of_its_element": {"Zr 4d": 0.78, "Zn 3d": 0.011}}, "ground_state": {"method": "r²SCAN", "program": "our DFT code", "energy_above_hull_meV_per_atom": 106, "magnetic_order": "none"}, "notes_on_the_results": {"notes": ["Within 1.5 eV of the Fermi level the density of states, per eV and atom and averaged over about 0.1 eV, is highest (0.91) at the upper end of that range. Within 1.5 eV of the Fermi level it is lowest (0.37) at +0.90 eV.", "The remaining notes are on the crystal's structure and ground state.", "Another structure of this formula, one from Alexandria in space group Cmcm, lies 60 meV per atom below the crystal."]}, "run_times": {"this_property": ["Our DFT code, r²SCAN single point with density of states (8 atoms, 392 k-points, 2,160-point k-mesh for the density of states): 34 s on 16 vCPUs (Intel Xeon)."]}}